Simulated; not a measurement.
{"formula": "CrOCl", "space_group": "Pmmn", "property": "a calculation that gave no result", "of": "relaxed structure and ground state", "method": {"name": "AM05", "program": "VASP 6.6.1", "in_general": "The crystal is relaxed with density functional theory in VASP, a plane-wave PAW code, using AM05, a GGA functional, with spin. DFT starts from a learned potential's guess (PET-MAD or PET-OMat) where that lies near the starting structure, and from the starting structure too where the guess goes far. A few collinear magnetic orders are tried wherever a moment survives, and the relaxation keeps the starting symmetry unless such an order lowers it. All this is at 0 K, for perfectly ordered crystals, without zero-point energy, spin–orbit coupling, a Hubbard U or long-range dispersion forces. VASP gives the energies, forces and stresses, and our own optimiser moves the atoms and the cell, with the stress corrected for the finite cutoff."}, "notes": ["Its times may leave out other runs that it had begun."], "structure": {"relaxed_in": null, "starting_structure": "a calculated one from the Materials Project", "before_relaxation": {"space_group": "Pmmn", "origin_choice": 2, "cell": {"a": 3.19, "b": 3.867, "c": 7.952}, "sites": [["Cr", "2a", 0.25, 0.25, 0.106], ["O", "2b", 0.25, 0.75, 0.0522], ["Cl", "2b", 0.25, 0.75, 0.6814]]}}, "notes_on_the_results": {"notes": ["The electrons did not reach self-consistency."]}, "run_times": {"this_calculation": ["VASP, AM05 single point (6 atoms, 48 k-points, spin-polarised, light settings): 24 s on 16 vCPUs (Intel Xeon).", "The learned potential PET-OMat, finite-difference Hessian to precondition DFT's relaxation, 3 runs (6 atoms): 9 to 10 s each on 4 vCPUs (AMD EPYC), summing to 28 s.", "VASP, AM05 relaxation, 2 runs (6 atoms, 80 k-points, spin-polarised): 13 min (8 steps) and 34 min (16 steps) on 16 vCPUs (AMD EPYC).", "VASP, AM05 relaxation, with its SCF unconverged, 3 runs (6 atoms, 80 k-points, spin-polarised): 32 min to 1.8 h each on 16 vCPUs (AMD EPYC), summing to 3.4 h.", "VASP, check of an input that wasn't run, unfinished, 2 runs: 2 s each on 16 vCPUs (AMD EPYC).", "Together these used 67 vCPU-hours."]}}